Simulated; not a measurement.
{"formula": "RbKCdO2", "space_group": "I4mm", "property": "effective masses", "method": {"name": "r²SCAN without spin–orbit coupling or phonons, as the bare bands' conductivity masses, averaged over each edge's carriers at 300 K", "program": "The DFT code and BoltzTraP2 26.3.1", "known_error": "We have no test on bands as narrow as its holes', whose masses depend strongly on the functional, and whose real carriers often hop as small polarons, while in our tests the electrons' masses of 12 semiconductors were 8% off HSE06's."}, "notes": ["A carrier's mass is the harmonic mean over directions.", "The distance to the next band is the least at one k-point, among the states within 0.1 eV of the edge.", "The remaining notes are on the crystal's structure and ground state.", "The gap of an oxide of Zn, Cd, In or tetravalent Sn in r²SCAN is often half the real one."], "structure": {"cell": {"a": 3.998, "c": 14.307}, "sites": [["Rb", "2a", 0, 0, 0], ["K", "2a", 0, 0, 0.3432], ["Cd", "2a", 0, 0, 0.6718], ["O", "2a", 0, 0, 0.5352], ["O", "2a", 0, 0, 0.8086]], "relaxed_in": "r²SCAN", "starting_structure": "a calculated one from the Open Quantum Materials Database"}, "values": {"electron_mass_mₑ": 0.77, "electron_masses_by_direction_mₑ": {"in the ab plane": 1.1, "along c": 0.46}, "electron_density_of_states_mass_mₑ": 0.81, "effective_density_of_conduction_states_at_300_K_per_cm3": 1.8e+19, "conduction_bottom_at": "Γ", "distance_to_the_next_conduction_band_eV": 3.57, "hole_mass_mₑ": 3.3, "hole_masses_by_direction_mₑ": {"in the ab plane": 2.6, "along c": 7.3}, "hole_density_of_states_mass_mₑ": 5.6, "effective_density_of_valence_states_at_300_K_per_cm3": 3.3e+20, "valence_top_at": "Γ", "distance_to_the_next_valence_band_eV": 0.0}, "ground_state": {"method": "r²SCAN", "program": "dft", "energy_above_hull_meV_per_atom": 61, "magnetic_order": "none"}, "notes_on_the_results": {"notes": ["Two bands meet at the valence top, to within 5 meV."]}, "run_times": {"this_property": ["r²SCAN single point with band energies, 6 runs (5 atoms, 72 k-points): from 8 s (bands at 3 k-points) to 33 s (bands at 320 k-points) on 4 vCPUs (Intel Xeon), summing to 2.1 min.", "BoltzTraP2, band interpolation and Boltzmann transport (5 atoms, 3 bands, 343 irreducible k-points): 16 s on 4 vCPUs (Intel Xeon).", "Together these used 9.4 vCPU-minutes."]}}